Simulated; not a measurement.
{"formula": "IrSi3As2", "space_group": "P1", "property": "relaxed structure and formation energy", "method": {"name": "r²SCAN", "program": "dft", "known_error": "On compounds other than oxides and halides in our tests, it missed measured formation enthalpies by 0.06 eV per atom and volumes by 1.6% on average. Its competing phases and elements may have used any of our builds. Put on one zero, their energies agreed within 0.13 meV per atom in nine of ten, but about one magnetic run in fifty ended in another state."}, "notes": ["The values with spin–orbit coupling rest on a further run, with no atom moved. All the others leave it out.", "The hull is built from a list of measured and predicted phases of these elements, in the same method. Most of those were relaxed by a learned potential and then loosely by DFT, which in a few left the potential's cell as it was.", "In our tests the cohesive energies of 22 transition metals missed by 0.4 eV per atom on average, and a compound carries its elements' errors in proportion.", "A label such as Ir1 counts that element's sites, in the structure's order.", "The formation energy is relative to fcc Ir, diamond Si and black As (not its usual form).", "Our list of phases has no other structure of this formula, so none was compared."], "caution": "Some of these results are doubtful; see the notes after them.", "structure": {"cell": {"a": 5.238, "b": 5.674, "c": 7.8, "alpha": 95.21, "beta": 93.18, "gamma": 109.23}, "sites": [["Ir", "1a", 0, 0, 0], ["Ir", "1a", 0.1196, 0.2443, 0.3828], ["Si", "1a", 0.1813, 0.7379, 0.8231], ["Si", "1a", 0.3413, 0.0176, 0.2135], ["Si", "1a", 0.4602, 0.2862, 0.6214], ["Si", "1a", 0.7108, 0.6155, 0.0764], ["Si", "1a", 0.7798, 0.2522, 0.1608], ["Si", "1a", 0.8189, 0.8866, 0.481], ["As", "1a", 0.3138, 0.3953, 0.891], ["As", "1a", 0.428, 0.6596, 0.2976], ["As", "1a", 0.6249, 0.975, 0.7415], ["As", "1a", 0.9145, 0.5299, 0.5617]], "relaxed_in": "r²SCAN", "before_relaxation": {"source": "a calculated one from the Alexandria database", "space_group": "P1", "cell": {"a": 5.275, "b": 5.711, "c": 7.845, "alpha": 95.25, "beta": 93.21, "gamma": 109.19}, "sites": [["Ir", "1a", 0, 0, 0], ["Ir", "1a", 0.1196, 0.243, 0.3825], ["Si", "1a", 0.1814, 0.7372, 0.8243], ["Si", "1a", 0.3431, 0.0174, 0.2132], ["Si", "1a", 0.4596, 0.284, 0.6206], ["Si", "1a", 0.7129, 0.6154, 0.0769], ["Si", "1a", 0.7804, 0.2524, 0.1605], ["Si", "1a", 0.8199, 0.8855, 0.4805], ["As", "1a", 0.3139, 0.3932, 0.8919], ["As", "1a", 0.4267, 0.6572, 0.2976], ["As", "1a", 0.6265, 0.9728, 0.7427], ["As", "1a", 0.9149, 0.5275, 0.5613]]}}, "values": {"formation_energy_eV_per_atom": -0.301, "energy_above_hull_meV_per_atom": 75, "cohesive_energy_eV_per_atom": 4.78, "band_gap_eV": 0.64, "gap_is_direct": false, "least_direct_gap_eV": 1.01, "density_g_per_cm3": 6.52, "volume_Å3_per_atom": 18.09, "magnetic_order": "none", "formation_energy_with_spin_orbit_eV_per_atom": -0.294, "band_gap_with_spin_orbit_eV": 0.63, "least_direct_gap_with_spin_orbit_eV": 0.88, "dimensions_of_bonding": 3, "is_polar": true, "nearest_neighbours_Å": {"Si–Si": 2.33, "Ir–Si": 2.34, "Si–As": 2.35}, "neighbours": {"Ir1 and Ir2": "4 Si at 2.34 to 2.44 Å, 2 As at 2.55 to 2.70 Å and 1 Ir at 3.11 Å", "Si1 and Si3": "3 As at 2.36 to 2.44 Å and 1 Ir at 2.39 to 2.44 Å [SiAs₃, with angles of 91 to 117°]", "Si2": "1 Si at 2.33 Å, 2 Ir at 2.35 and 2.36 Å and 1 As at 2.36 Å [2 more As at 3.48 to 3.51 Å]", "Si4": "1 Si at 2.35 Å, 1 Ir at 2.36 Å and 2 As at 2.37 and 2.38 Å [1 more As at 3.55 Å]", "Si5": "2 Si at 2.33 and 2.35 Å and 2 Ir at 2.42 and 2.43 Å", "Si6": "1 Ir at 2.34 Å and 3 As (1 at 2.35, 1 at 2.37 and 1 at 2.41 Å) [SiAs₃, with angles of 96, 97 and 101°]", "As1 and As2": "3 Si at 2.35 to 2.38 Å and 1 Ir at 2.55 to 2.56 Å", "As3": "3 Si (1 at 2.41, 1 at 2.42 and 1 at 2.44 Å) and 1 Ir at 2.70 Å", "As4": "3 Si (1 at 2.37, 1 at 2.38 and 1 at 2.42 Å) and 1 Ir at 2.58 Å [AsSi₃Ir tetrahedron, angles 95 to 128°]"}, "lowest_mixture_of_other_formulas": [{"formula": "IrSi3As3", "space_group": "Cm", "share_of_atoms": 0.467, "formation_energy_eV_per_atom": -0.353, "structure_is_from": "our own calculations"}, {"formula": "SiAs", "space_group": "Cmc2_1", "share_of_atoms": 0.267, "formation_energy_eV_per_atom": -0.124, "structure_is_by_analogy": true}, {"formula": "Ir3Si5", "space_group": "P2_1/c", "share_of_atoms": 0.267, "formation_energy_eV_per_atom": -0.666, "structure_is_from": "the Materials Project"}], "energy_above_that_mixture_meV_per_atom": 75}, "notes_on_the_results": {"notes": ["DFT reaches this structure both by itself and after a learned potential has taken the relaxation's first steps. No distortion of lower symmetry was looked for, except any that an order of spins or orbitals brings, so the crystal may be unstable against one.", "With a gap as narrow as this crystal's, r²SCAN can put the wrong valley lowest, as it does in Ge.", "Through their 3 As, Si1, Si3 and Si6 each share corners with 6 Si (Si–As–Si 89 to 126°). Through its 1 As, Si2 shares corners with 2 Si (Si–As–Si 95 to 98°). Through its 2 As, Si4 shares corners with 4 Si (Si–As–Si 89 to 107°). That count leaves out Ir.", "No moments survive from a start with parallel spins.", "The band gap is indirect, from a point near k = (0.34, −0.61, 0.23) to Γ. The least direct gap lies at Γ. Here k is in the reciprocal axes of the conventional cell.", "At its size, the gap in r²SCAN is typically 20 to 40% too narrow, by our tests, and can be under half the real one."]}, "run_times": {"relaxation_and_ground_state": ["The learned potential PET-MAD, first guess at the structure, which DFT may not use (12 atoms): 16 s on 4 vCPUs (AMD EPYC).", "r²SCAN single point, 3 runs (12 atoms): from 17 s (60 k-points) to 29 s (48 k-points, spin-polarised) on 4 vCPUs (AMD EPYC), summing to 71 s.", "r²SCAN single point, 3 runs (12 atoms): from 13 s (196 k-points) to 17 s (192 k-points) on 16 vCPUs (AMD EPYC), summing to 47 s.", "r²SCAN relaxation, 3 runs (12 atoms): from 9 s (90 k-points, 2 steps) to 29 s (180 k-points, 9 steps) on 16 vCPUs (AMD EPYC), summing to 50 s.", "r²SCAN single point with band energies, 3 runs (12 atoms, 120 k-points): from 10 s (bands at 15 k-points) to 30 s (bands at 305 k-points) on 16 vCPUs (AMD EPYC), summing to 52 s.", "r²SCAN+SOC single point with band energies (12 atoms, 60 k-points, bands at 14 k-points): 29 s on 16 vCPUs (AMD EPYC).", "Together these used 53 vCPU-minutes."]}}